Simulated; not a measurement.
{"formula": "Ag5Cl2F3", "space_group": "C2/m", "property": "relaxed structure and formation energy", "method": {"name": "r²SCAN", "program": "dft", "known_error": "On oxides and halides in our tests, it missed measured formation enthalpies by 0.07 eV per atom and volumes by 1% on average. Its competing phases and elements may have used any of our builds. Put on one zero, their energies agreed within 0.13 meV per atom in nine of ten, but about one magnetic run in fifty ended in another state."}, "notes": ["A learned potential took the relaxation's first steps, and DFT finished it. No distortion of lower symmetry was looked for, except any that an order of spins or orbitals brings, so the crystal may be unstable against one.", "The hull is built from a list of measured and predicted phases of these elements, in the same method. Most of those were relaxed by a learned potential and then loosely by DFT, which in a few left the potential's cell as it was.", "In our tests the cohesive energies of 22 transition metals missed by 0.4 eV per atom on average, and a compound carries its elements' errors in proportion.", "A label such as Ag1 counts that element's sites, in the structure's order.", "The formation energy is relative to fcc Ag, Cl₂ molecules and F₂ molecules.", "Our list of phases has no other structure of this formula, so none was compared.", "r²SCAN puts Cu's and Ag's filled d levels too high, so such a compound's gap is typically 1 to 2 eV too narrow, and can close."], "caution": "Some of these results are doubtful; see the notes after them.", "structure": {"cell": {"a": 12.6, "b": 3.88, "c": 8.461, "beta": 123.68}, "sites": [["Ag", "2a", 0, 0, 0], ["Ag", "4i", 0.0952, 0, 0.442], ["Ag", "4i", 0.2923, 0, 0.1931], ["Cl", "4i", 0.338, 0, 0.7378], ["F", "2d", 0, 0.5, 0.5], ["F", "4i", 0.1144, 0, 0.8479]], "relaxed_in": "r²SCAN", "before_relaxation": {"source": "a calculated one from the Alexandria database", "space_group": "C2/m", "cell": {"a": 12.658, "b": 3.861, "c": 9.101, "beta": 124.53}, "sites": [["Ag", "2a", 0, 0, 0], ["Ag", "4i", 0.0943, 0, 0.4306], ["Ag", "4i", 0.2929, 0, 0.193], ["Cl", "4i", 0.3303, 0, 0.733], ["F", "2d", 0, 0.5, 0.5], ["F", "4i", 0.1123, 0, 0.8558]]}}, "values": {"formation_energy_eV_per_atom": -0.948, "energy_above_hull_meV_per_atom": 4, "cohesive_energy_eV_per_atom": 2.91, "band_gap_eV": 0.64, "gap_is_direct": false, "least_direct_gap_eV": 0.82, "density_g_per_cm3": 6.44, "volume_Å3_per_atom": 17.21, "magnetic_order": "none", "dimensions_of_bonding": 3, "is_polar": false, "nearest_neighbours_Å": {"Ag–F": 2.39, "Ag–Cl": 2.67}, "neighbours": {"Ag1": "2 F at 2.41 Å (180° apart), 4 Cl at 2.80 Å and 2 Ag at 3.09 Å [AgF₂Cl₄ octahedron]", "Ag2": "3 F (1 at 2.41 and 2 at 2.47 Å), 3 Cl (1 at 2.67 and 2 at 2.86 Å) and 1 Ag at 3.05 Å [AgF₃Cl₃ octahedron, angles 80 to 104°]", "Ag3": "4 F (2 at 2.39, 1 at 2.46 and 1 at 2.51 Å), 2 Cl at 2.80 Å and 1 Ag at 3.09 Å [AgF₄Cl₂ octahedron, angles 80 to 108°]", "Cl": "7 Ag (1 at 2.67, 4 at 2.80 and 2 at 2.86 Å)", "F1": "6 Ag (2 at 2.46 and 4 at 2.47 Å)", "F2": "5 Ag (2 at 2.39, 2 at 2.41 and 1 at 2.51 Å)"}, "lowest_mixture_of_other_formulas": [{"formula": "AgF", "space_group": "P6_3/mmc", "share_of_atoms": 0.6, "formation_energy_eV_per_atom": -1.159, "structure_is_from": "our own calculations"}, {"formula": "AgCl", "space_group": "Fm-3m", "share_of_atoms": 0.4, "formation_energy_eV_per_atom": -0.642, "structure_is_from": "the Materials Project"}], "energy_above_that_mixture_meV_per_atom": 4}, "notes_on_the_results": {"notes": ["With a gap as narrow as this crystal's, r²SCAN can put the wrong valley lowest, as it does in Ge.", "Through its 4 Cl and 2 F, Ag1 shares faces with 4 Ag, edges with 2 Ag, and corners with 16 Ag (Ag–F/Cl–Ag 124 to 134°). Through its 3 Cl and 3 F, Ag2 shares a face with 1 Ag, edges with 10 Ag, and corners with 9 Ag (Ag–F/Cl–Ag 126 to 180°). Through its 2 Cl and 4 F, Ag3 shares a face with 1 Ag, edges with 9 Ag, and corners with 8 Ag (Ag–F/Cl–Ag 124 to 180°).", "The AgF in the mixture lies 20 meV per atom below a measured form, which is in space group Fm-3m (COD 9008598).", "No lower state came from starting with parallel or opposed spins.", "The band gap is indirect, from the zone-boundary point k = (1, 0, −0.5) to Γ. The least direct gap lies at Γ. Here k is in the reciprocal axes of the conventional cell."]}, "run_times": {"relaxation_and_ground_state": ["The learned potential PET-MAD, first guess at the structure, which DFT may not use (10 atoms): 14 s on 4 vCPUs (AMD EPYC).", "r²SCAN single point, 6 runs (10 atoms): from 4 s (81 k-points, light settings) to 27 s (288 k-points) on 4 vCPUs, summing to 72 s.", "r²SCAN single point (20 atoms, 40 k-points, spin-polarised, light settings): 12 s on 16 vCPUs (Intel Xeon).", "r²SCAN relaxation (10 atoms, 108 k-points, 9 steps): 13 s on 16 vCPUs (Intel Xeon).", "r²SCAN single point with band energies (10 atoms, 135 k-points, bands at 219 k-points): 15 s on 16 vCPUs (Intel Xeon).", "r²SCAN single point with band energies (10 atoms, 135 k-points, bands at 21 k-points): 7 s on 4 vCPUs (AMD EPYC).", "Together these used 17 vCPU-minutes."]}}